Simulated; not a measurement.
{"formula": "CaMgGe2O6", "space_group": "C2/c", "property": "point defect", "of": {"defect": "Eu on Ca's site"}, "method": {"name": "r²SCAN supercell at one k-point, searched from several starting structures in PBEsol, relaxed in VASP, given its energies by single points in our DFT code, corrected for its size, and set against HSE06's band edges", "program": "VASP 6.6.1 for the supercells' structures, with our DFT code for their energies, our DFT code for the band edges and the permittivity, and pydefect 0.10.1 for the correction", "known_error": "Levels of a 4f shell weren't checked against measurement, but in r²SCAN Eu's lay 1.1 and 2.9 eV nearer the valence band, in two crystals, than an empirical model of spectra puts them; formation energies were 0.5 eV off for Schottky and Frenkel pairs, nearly all in halides, and a like calculation of neutral oxygen vacancies was 0.8 eV off. All those tests but the oxygen vacancies' had VASP's energies for the supercells, and not our DFT code's. The cells weren't relaxed again in our DFT code, which would usually change the energies only slightly. A capture's relaxation and emission peak are more sensitive to that."}, "notes": ["Charges from +3 to −1 were calculated, in a supercell of 80 atoms whose images lie 10.1 Å apart. There, at one mean-value k-point, away from Γ, VASP relaxed 15 defect structures with PBEsol, and then, with r²SCAN, the best at each charge that the defect held. A relaxation stops, often at its first step in the second functional, once it is predicted to gain under 4 meV more in the first or 8 meV in the second, and that gain is counted. One that runs out of steps may have up to 50 meV left. The size correction (after Kumagai and Oba) uses a static permittivity of 8.4 to 9.5 by axis.", "Where Eu has a partly filled d or f shell, its levels are less sure, since r²SCAN misplaces such a shell. Spin–orbit coupling is left out, though it is strong in the f shell of Eu.", "Each charge's spin was set by Hund's rule. Only the nearest neighbours are listed, so longer bonds may be left out. HSE06 often makes so wide a gap too narrow, by a few tenths of an eV or, in the widest, by over 2 eV, so levels may lie further from one edge or both than is given, and one just inside the true gap may be missed. The edges' error also passes into the formation energies of charged states, and of those with a shallow or localised carrier.", "The remaining notes are on the crystal's structure and ground state.", "The gap in r²SCAN is typically 20 to 30% too narrow, by our tests."], "values": {"host_band_gap_eV": 5.17, "stable_charges": [1, 0], "transition_levels": [{"charges": "+1/0", "above_valence_band_eV": 3.16, "below_conduction_band_eV": 2.01}], "formation_energy_with_fermi_level_at_valence_band_top_eV": {"+1": -3.01, "0": 0.15, "-1": 5.71}, "formation_energy_with_fermi_level_in_mid_gap_eV": -0.43, "growth_for_these_energies": {"favours_the_defect": "most", "chemical_potentials_from_elements_at_0_K_eV": {"Eu": -4.35, "Ca": -4.71}, "in_equilibrium_with": ["elemental Ge", "solid GeO₂ from the Materials Project", "solid Eu₅Ge₃O₁₃ (structure by analogy)", "solid MgGeO₃ from the Materials Project"]}, "unpaired_electrons": {"+1": 6, "0": 7}, "capture_of_a_carrier": {"charge_before": 0, "captures": "hole", "zero_phonon_line_eV": 3.16, "relaxation_energy_eV": null, "mean_phonon_energy_meV": null, "huang_rhys_factor": null, "classical_barrier_to_nonradiative_capture_eV": null, "emission_peak_if_radiative_eV": null, "emission_width_at_300_K_eV": null}}, "structure": {"cell": {"a": 10.124, "b": 8.95, "c": 5.432, "beta": 105.28}, "sites": [["Ca", "4e", 0, 0.1949, 0.25], ["Mg", "4e", 0, 0.5886, 0.25], ["Ge", "8f", 0.2156, 0.0991, 0.7727], ["O", "8f", 0.1081, 0.4089, 0.1333], ["O", "8f", 0.1355, 0.2633, 0.6591], ["O", "8f", 0.1411, 0.0286, 0.0144]], "relaxed_in": "r²SCAN", "starting_structure": "a calculated one from the Materials Cloud three-dimensional crystals database, as copied in the data set Massive Atomic Diversity"}, "ground_state": {"method": "r²SCAN", "program": "our DFT code", "energy_above_hull_meV_per_atom": 0, "magnetic_order": "none"}, "notes_on_the_results": {"notes": ["Aligned by the mean electrostatic potential, HSE06's valence-band top lies 0.80 eV below r²SCAN's, and its conduction-band bottom 0.31 eV above r²SCAN's, whose gap is 4.07 eV with the supercell's settings. Unless it is said below, a deep level stays put while those edges move, so its depth changes by that edge's shift.", "The formation energies and levels are from single points in our DFT code with r²SCAN, at the same k-point, on the structures that VASP relaxed: the perfect cell's and the defect's at charges of +1, 0 and −1. The elements' energies are our DFT code's too, as the chemical potentials are. The structures, the spins, the orbitals that decide which states count and the relaxation that follows a capture are VASP's. So are r²SCAN's own gap and band edges above, and the energy by which the perfect crystal traps a carrier, which therefore compares only roughly with the energies here. Any other structure's energy is VASP's, plus the two codes' difference at the nearest of those charges.", "No negative state was found to be stable in the gap (though the crossing (0/−1) lies only 0.39 eV inside the conduction band).", "At a charge of +1, with six unpaired electrons and 97% of the atoms' spin on one Eu, it has 8 O at 2.31 to 2.62 Å, where Ca had 8 O at 2.36 to 2.65 Å. At a charge of 0, with seven unpaired electrons and 98% of the atoms' spin on one Eu, it has 8 O at 2.45 to 2.63 Å, where Ca had 8 O at 2.36 to 2.65 Å.", "At a charge of 0 the defect can capture a hole from the valence-band top, which frees 3.16 eV. The energy that the atoms then give to phonons is uncertain, since before they move the captured carrier may lie partly in a band, so it isn't given, and nor is what follows from it. Any error in HSE06's gap passes into these energies. Transitions within Eu's own d or f shells weren't calculated. The hole is taken from its band's edge, though by this method it first traps itself in this crystal, by 0.79 eV, which would lower the zero-phonon line by as much.", "O₂ is taken as no richer than at 1000 K and 1 bar, and all else is at 0 K. With the Fermi level less than 3.01 eV above the valence-band top its energy is below zero, so it would form until it had pushed the Fermi level back."]}, "run_times": {"this_property": ["Our DFT code, r²SCAN single point, 5 runs: from 13 s (20 atoms, 48 k-points) to 2.6 min (80 atoms, 1 k-point, spin-polarised) on 4 vCPUs, summing to 7.1 min.", "Our DFT code, HSE06 single point with band energies (20 atoms, 30 k-points, bands at 1 k-point): 58 s on 16 vCPUs (AMD EPYC).", "Our DFT code, r²SCAN single point with band energies (20 atoms, 90 k-points, bands at 4 k-points): 18 s on 4 vCPUs (AMD EPYC).", "Our DFT code, r²SCAN DFPT Γ-point phonons, permittivity and Born charges with their ground state (20 atoms, 48 k-points, further k-points of its own for the field's response): 53 s on 16 vCPUs (Intel Xeon).", "pydefect, finite-size charge corrections, 19 runs: 1 to 2 s each on 4 vCPUs, summing to 37 s.", "Its runs, timed or not, include those on the perfect crystal, and any on an element, but not those behind its hull of competing phases."]}}